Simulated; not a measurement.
{"formula": "Sc4HfRu5", "space_group": "P4/mmm", "property": "orbital make-up of the electronic states", "method": {"name": "r²SCAN, with Löwdin's projections of the states", "program": "our DFT code", "known_error": "In our tests on 61 crystals, our DFT code and VASP agreed within 0.05 eV on a centre and 1 point on a share nine times in ten, but another choice of orbitals often changes a share by 10 to 60% of itself, and typically moves a centre by 0.1 eV, or by 0.3 for an early metal's d and 0.7 for a metal's p."}, "notes": ["Our DFT code projects the states on free atoms' orbitals, made orthogonal by Löwdin's method, and our own script averages over energy, so counts and shares are approximate.", "A shell's centre is the mean energy of the middle 80% of its filled states, over all its element's atoms, and its marks are the means around their 10% and 90% points. Its count includes its share of the bonds, so a formally empty shell has one too.", "Energies are from the Fermi level, and states are counted down to −12 eV, or −17 for Sc 3d and Hf 5d. A shell may have gaps between its marks, so its centre is a mean and needn't be a level. Weight in a distant band can pull a mark far out, and the centre too.", "Densities of states are of both spins, and are converged to about 5%, except beside narrow peaks and in dips. Those at the Fermi level are averaged over about 0.1 eV, so beside a steep edge they take in its tail.", "The rest of the states lies in shells that aren't named, such as most elements' outer s, or in no orbital, as between the atoms. Most metals' empty p shells aren't projected on, so their neighbours' counts and shares take in part of that weight.", "The d shell of Sc is wide enough to take in part of the neighbours' states, so its weight in the filled states and at the Fermi level can be too high.", "These states are calculated without spin–orbit coupling, which would split Hf 5d."], "structure": {"cell": {"a": 3.201, "c": 15.998}, "sites": [["Sc", "2g", 0, 0, 0.2021], ["Sc", "2g", 0, 0, 0.4005], ["Hf", "1a", 0, 0, 0], ["Ru", "1d", 0.5, 0.5, 0.5], ["Ru", "2h", 0.5, 0.5, 0.0982], ["Ru", "2h", 0.5, 0.5, 0.2999]], "relaxed_in": "r²SCAN", "starting_structure": "a calculated one from the Alexandria database"}, "values": {"filled_shells": {"Sc 3d": {"electrons_per_atom": 1.8, "centre_eV": -1.79, "lower_mark_eV": -3.2, "upper_mark_eV": -0.4}, "Hf 5d": {"electrons_per_atom": 2.9, "centre_eV": -2.47, "lower_mark_eV": -3.9, "upper_mark_eV": -0.6}, "Ru 4d": {"electrons_per_atom": 7.5, "centre_eV": -1.75, "lower_mark_eV": -3.2, "upper_mark_eV": -0.5}}, "states_at_the_fermi_level_per_eV_per_atom": 0.59, "mean_states_per_eV_per_atom_in_ranges_from_the_fermi_level": {"−1.5 to 0 eV": 1.44, "−0.3 to 0 eV": 0.95, "0 to 0.3 eV": 0.51, "0 to 1.5 eV": 0.29}, "shares_at_the_fermi_level_percent": {"Ru 4d": 44, "Sc 3d": 27, "Hf 5d": 7, "the rest": 23}, "states_at_the_fermi_level_per_eV_per_atom_of_its_element": {"Sc 3d": 0.4, "Hf 5d": 0.39, "Ru 4d": 0.52}}, "ground_state": {"method": "r²SCAN", "program": "our DFT code", "energy_above_hull_meV_per_atom": 4, "magnetic_order": "none"}, "notes_on_the_results": {"notes": ["Within 1.5 eV of the Fermi level the density of states, per eV and atom and averaged over about 0.1 eV, is highest (1.90) at −1.00 eV. Within 1.5 eV of the Fermi level it is lowest (0.15) at +1.15 eV."]}, "run_times": {"this_property": ["Our DFT code, r²SCAN single point with density of states (10 atoms, 363 k-points, 2,000-point k-mesh for the density of states): 18 s on 16 vCPUs (AMD EPYC)."]}}